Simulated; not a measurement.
{"formula": "Ba2BN2Br", "space_group": "R-3m", "property": "electric field gradients and quadrupole couplings", "method": {"name": "r²SCAN+rVV10", "program": "dft", "known_error": "In our tests on 74 crystals, 83 quadrupole couplings of various elements lay typically 10% from the measured ones, and within 25% four times in five, though small ones can be far off."}, "notes": ["The gradients are for atoms at rest. Vzz is the tensor's principal value of largest size. A coupling is the size of eQVzz/h, for the isotope's tabulated quadrupole moment Q (Stone, IAEA, INDC(NDS)-0833, 2021).", "The remaining notes are on the crystal's structure and ground state.", "The gap in r²SCAN+rVV10 is typically 20 to 30% too narrow, by our tests."], "values": {"sites": {"Ba": {"Vzz_1e21_V_per_m2": 14.9, "asymmetry": 0.0, "isotope": "137Ba", "quadrupole_coupling_size_MHz": 85.1, "highest_NQR_line_MHz": 42.5}, "B": {"Vzz_1e21_V_per_m2": -3.45, "asymmetry": 0.0, "isotope": "11B", "quadrupole_coupling_size_MHz": 3.38, "highest_NQR_line_MHz": 1.69}, "N": {"Vzz_1e21_V_per_m2": -0.75, "asymmetry": 0.0, "isotope": "14N", "quadrupole_coupling_size_MHz": 0.369, "highest_NQR_line_MHz": 0.276}, "Br": {"Vzz_1e21_V_per_m2": 0.78, "asymmetry": 0.0, "Vzz_axis": "along c", "isotope": "79Br", "quadrupole_coupling_size_MHz": 5.85, "highest_NQR_line_MHz": 2.93}}}, "structure": {"cell": {"a": 4.372, "c": 27.261}, "sites": [["Ba", "6c", 0, 0, 0.2529], ["B", "3a", 0, 0, 0], ["N", "6c", 0, 0, 0.0492], ["Br", "3b", 0, 0, 0.5]], "relaxed_in": "r²SCAN+rVV10", "starting_structure": "a calculated one, made by putting other elements into a structure from the Materials Project or the Crystallography Open Database and relaxing it with the learned potential PET-OMat"}, "ground_state": {"method": "r²SCAN+rVV10", "program": "dft", "energy_above_hull_meV_per_atom": 0, "magnetic_order": "none"}, "notes_on_the_results": {"notes": ["By Löwdin's projections, Br's p orbital along the axis of Vzz holds 1.78 electrons, and the two across it 1.81 each on average. These counts move charge from anions to cations, so they compare only between sites with like neighbours, and to about 0.03 electron. In our tests an imbalance of under 0.2 electron followed the gradient poorly."]}, "run_times": {"this_property": ["r²SCAN+rVV10 single point with electric field gradients (6 atoms, 338 k-points): 18 s on 4 vCPUs (Intel Xeon).", "r²SCAN+rVV10 single point (6 atoms, 338 k-points): 16 s on 4 vCPUs (Intel Xeon).", "Together these used 2.3 vCPU-minutes."]}}